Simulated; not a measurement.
{"subject": "Diffusion of one W adatom on bare WC(0001), ending in W", "series": ["Adatoms on bare WC(0001), ending in W, in which the adatom changes", "W adatoms on bare faces of compounds and semiconductors, in which the substrate changes"], "substrate": "The cell has W₄₈C₃₆ and one adatom, in 10.07 × 10.07 Å at 120°, and is 24.0 Å high. The slab was cut from the bulk crystal, with 7 atomic layers, and W outermost on both sides. The lowest 3 are held at the bulk's places. Its lattice constants are r²SCAN+rVV10's. The clean slab was relaxed in each semilocal method, also from one random shake, which found nothing lower by over 0.02 eV.", "method": {"r²SCAN+rVV10": "Plane-wave PAW in the DFT code, with a cutoff of 450 eV (the middle of a smooth one), 3 × 3 k-points centred on Γ, Gaussian smearing of 0.15 eV extrapolated to zero, and a dipole correction. Sites and saddles were run without spin, unless a test of each found a lower magnetic state. Each site and saddle is converged to 0.03 eV/Å on DFT's own forces, and each saddle's DFT curvature along its path is negative or nearly zero, unless a doubt says otherwise. Forces had an SCF tolerance of 1e-6 eV an atom, which is looser than the default. Each energy had the default, and the program's search for lower electronic states.", "rev-vdW-DF2": "Converged in the same way in the same cell, with a cutoff of 420 eV. Its points began at r²SCAN+rVV10's, and it had no search of its own for other sites or paths.", "RPBE": "Converged in the same way in the same cell, with a cutoff of 420 eV. Its points began at r²SCAN+rVV10's, and it had no search of its own for other sites or paths.", "search": "The learned potential PET-MAD-S v1.6.0 and then PET-OMAD-S v1.0.0, corrected to this case's 14 r²SCAN+rVV10 points, proposed the structures. From 6 unlike places it found 2 sites and traced 2 paths between sites. Exchange with the surface's atoms isn't covered. Every energy here is DFT's, but which sites a saddle joins, and the stability of each point in other directions, rest on that corrected potential.", "left_out": "The energies have no zero-point or thermal part, and no spin–orbit coupling. The cell is neutral, and the surface has no defects but those named."}, "known_errors": ["Against 87 measured barriers on flat faces, mostly of metals, r²SCAN+rVV10's median error is 26% (0.08 eV), more often too high than too low, which misses our mark of 20%. Between cases that share an adatom or a substrate and differ by over 0.1 eV, it has the right order in 169 of 186 pairs, with a mean error of 47% of the mean difference. The measurements have errors too, and those of different laboratories sometimes differ severalfold. Only 9 of them aren't on metals (Ge(001), Si(001), TiO2(110), graphene), and there the median error is 31% (0.09 eV), or 26% in PBEsol.", "Against 26 measured adsorption energies of metal atoms, nearly all on metals, r²SCAN+rVV10's median error is 26% (0.53 eV; always guessing the measured median gives 15%), and it binds too strongly in 21. That misses our mark of 10%.", "A harder search from other starts, begun on another potential, was made for 19 random cases of this sort (4 slower ones, on the less symmetric faces above all, had not ended, and may do worse). It changed 1 of 18 barriers by over 0.03 eV (+0.12 eV), and 3 more had a value in only one of the searches. Rearranged structures are only met by chance, and it met one over 0.1 eV below the usual search's lowest in 4 of those cases. In one its lowest site was 0.1 eV (3%) lower.", "Thicker or wider slabs of this sort weren't tried with an adatom."], "meanings": "An adsorption energy is from the clean slab and the free atom, and is negative where the atom binds. A barrier for hopping is the highest saddle on the lowest route that was found from the adatom's lowest site to a copy of it, less that site's energy. A structure counts as rearranged, and not as a site, if an atom of the slab has left its place, or if the adatom lies over 2 Å below where it would touch the slab from above (by covalent radii).", "energies_eV": {"barrier for hopping, in the easiest direction": {"r²SCAN+rVV10": 0.495, "rev-vdW-DF2": 0.542, "RPBE": 0.516}, "adsorption energy": {"r²SCAN+rVV10": -6.129, "rev-vdW-DF2": -6.731, "RPBE": -5.65}}, "agreement_between_methods": ["The barrier for hopping spans 0.047 eV among these 3 methods, or 9% of their mean size.", "The adsorption energy spans 1.081 eV among these 3 methods, or 18% of their mean size.", "They agree on the sign of each energy that more than one of them gives."], "rates_per_second": {"about": "At 25, 100, 250 and 400 °C, for crossing one copy of that saddle from the site that its barrier counts from, by transition-state theory with no tunnelling or recrossing. Every method takes r²SCAN+rVV10's prefactors, which treat the adatom alone, on a held slab, as a quantum harmonic oscillator. The prefactors haven't been checked against measurements, and an error of 0.1 eV in a barrier changes a rate 49-fold at 25 °C and 5.6-fold at 400 °C.", "hopping, in the easiest direction": {"prefactor": "2.0e12, 1.9e12, 1.9e12, 1.9e12 (from vibrations of 2.7, 2.7 and 5.9 THz at the site, and 3.8 and 5.8 THz across the saddle)", "r²SCAN+rVV10": "8.4e3, 4.0e5, 3.3e7, 3.8e8", "rev-vdW-DF2": "1.3e3, 9.3e4, 1.2e7, 1.7e8", "RPBE": "3.7e3, 2.1e5, 2.1e7, 2.7e8", "fastest_over_slowest": "6.2, 4.3, 2.8, 2.2"}}, "routes_in_r²SCAN+rVV10": {"barrier for hopping, in the easiest direction": "Routes of this height span the whole plane. On the corrected potential one of them has 2 moves, of 1.7 and 1.7 Å, and advances by (0.0, -2.9) Å."}, "sites_and_saddles_in_r²SCAN+rVV10": {"lowest site": {"nearest_neighbours_A": "3 W at 2.52", "height_over_the_clean_slab's_outermost_atom_A": 1.89, "most_displaced_atom_of_the_slab": "W, by 0.04 Å", "adatom's_Bader_charge_e": -0.18, "adatom's_Hirshfeld_moment_muB": 0.0, "change_in_the_work_function_eV": -0.92, "atoms_around_the_adatom_A": "W 0.00 0.00 0.00; W 0.85 1.47 -1.86; W -1.70 0.00 -1.86; W 0.85 -1.47 -1.86; C 0.00 0.00 -3.24; W -1.67 2.90 -1.88; W 3.35 0.00 -1.88; W -1.67 -2.90 -1.88"}, "saddle of the hop": {"energy_over_the_lowest_site_eV": 0.495, "nearest_neighbours_A": "2 W at 2.43", "height_over_the_clean_slab's_outermost_atom_A": 1.9, "most_displaced_atom_of_the_slab": "W, by 0.08 Å", "adatom's_Bader_charge_e": -0.27, "adatom's_Hirshfeld_moment_muB": 0.0, "change_in_the_work_function_eV": -0.95, "adatom's_rough_share_of_the_motion_along_the_path": 0.95, "atoms_around_the_adatom_A": "W 0.00 0.00 0.00; W -0.09 -1.51 -1.90; W -0.09 1.51 -1.90; W 2.39 0.00 -1.83; W -2.56 0.00 -1.84; C -0.93 0.00 -3.25; C 1.61 -1.45 -3.25; C 1.61 1.45 -3.25"}, "other site 1": {"energy_over_the_lowest_site_eV": 0.196, "nearest_neighbours_A": "3 W at 2.53", "height_over_the_clean_slab's_outermost_atom_A": 1.89, "most_displaced_atom_of_the_slab": "C, by 0.05 Å", "adatom's_Bader_charge_e": -0.29, "adatom's_Hirshfeld_moment_muB": 0.0, "change_in_the_work_function_eV": -1.09, "atoms_around_the_adatom_A": "W 0.00 0.00 0.00; W -0.85 -1.47 -1.87; W 1.70 0.00 -1.87; W -0.85 1.47 -1.87; C -1.68 0.00 -3.23; C 0.84 -1.46 -3.23; C 0.84 1.46 -3.23; W -3.38 0.00 -1.88; W 1.69 -2.93 -1.87; W 1.69 2.93 -1.87"}}, "clean_surface": {"work_function_eV": {"r²SCAN+rVV10": 5.18, "rev-vdW-DF2": 5.11, "RPBE": 4.81}, "top_layer's_d_band_centre_from_the_Fermi_level_eV": {"r²SCAN+rVV10": {"W": 0.45}}}, "free_atom": {"moment_muB": {"r²SCAN+rVV10": 6.0, "rev-vdW-DF2": 6.0, "RPBE": 6.0}, "note": "Each is that method's lowest state, while the real atom has 4 unpaired electrons (by ASE's table)."}, "run_times": ["r²SCAN+rVV10 relaxation of a clean slab (84 atoms): 477 s on 16 vCPUs (Intel Xeon).", "search for sites and paths on the learned potential PET-MAD-S v1.6.0 (85 atoms): 142 s on 8 vCPUs (AMD EPYC).", "r²SCAN+rVV10 single points that steer the search in the DFT code, 3 runs (85 atoms): 42 to 162 s each on 16 vCPUs (AMD EPYC, Intel Xeon 6975P-C).", "search for sites and paths on the learned potential PET-OMAD-S v1.0.0, corrected to the DFT points so far, 3 runs (85 atoms): 87 to 120 s each on 8 vCPUs (AMD EPYC, Intel Xeon).", "r²SCAN+rVV10 points that settle a minimum, and its search for lower states, in the DFT code, 2 runs (85 atoms): 536 to 646 s each on 16 vCPUs (AMD EPYC, Intel Xeon).", "r²SCAN+rVV10 points that settle a saddle, and its search for lower states, in the DFT code (85 atoms): 1,162 s on 16 vCPUs (Intel Xeon).", "r²SCAN+rVV10 single point of a clean slab, with the search for lower states, in the DFT code (84 atoms): 567 s on 16 vCPUs (AMD EPYC).", "r²SCAN+rVV10 states of a free atom in the DFT code (1 atoms): 31 s on 8 vCPUs (AMD EPYC).", "r²SCAN+rVV10 single points for the adatom's vibrations in the DFT code, 2 runs (85 atoms): 242 to 267 s each on 16 vCPUs (AMD EPYC 9755).", "rev-vdW-DF2 relaxation of a clean slab, 2 runs (84 atoms): 36 to 369 s each on 16 vCPUs (AMD EPYC).", "rev-vdW-DF2 single point of a clean slab, with the search for lower states, in the DFT code (84 atoms): 295 s on 16 vCPUs (AMD EPYC).", "rev-vdW-DF2 states of a free atom in the DFT code (1 atoms): 30 s on 8 vCPUs (AMD EPYC).", "rev-vdW-DF2 points that settle a minimum, and its search for lower states, in the DFT code, 2 runs (85 atoms): 196 to 333 s each on 16 vCPUs (AMD EPYC, Intel Xeon).", "rev-vdW-DF2 points that settle a saddle, and its search for lower states, in the DFT code (85 atoms): 335 s on 16 vCPUs (Intel Xeon).", "RPBE relaxation of a clean slab, 2 runs (84 atoms): 22 to 275 s each on 16 vCPUs (AMD EPYC).", "RPBE single point of a clean slab, with the search for lower states, in the DFT code (84 atoms): 259 s on 16 vCPUs (AMD EPYC).", "RPBE states of a free atom in the DFT code (1 atoms): 13 s on 8 vCPUs (AMD EPYC).", "RPBE points that settle a minimum, and its search for lower states, in the DFT code, 2 runs (85 atoms): 177 to 240 s each on 16 vCPUs (AMD EPYC).", "RPBE points that settle a saddle, and its search for lower states, in the DFT code (85 atoms): 176 s on 16 vCPUs (AMD EPYC)."]}